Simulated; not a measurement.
{"formula": "CaScAu4Zn2", "space_group": "R-3m", "property": "orbital make-up of the electronic states", "method": {"name": "r²SCAN, with Löwdin's projections of the states", "program": "our DFT code", "known_error": "In our tests on 61 crystals, our DFT code and VASP agreed within 0.05 eV on a centre and 1 point on a share nine times in ten, but another choice of orbitals often changes a share by 10 to 60% of itself, and typically moves a centre by 0.1 eV, or by 0.3 for an early metal's d and 0.7 for a metal's p."}, "notes": ["Our DFT code projects the states on free atoms' orbitals, made orthogonal by Löwdin's method, and our own script averages over energy, so counts and shares are approximate.", "A shell's centre is the mean energy of the middle 80% of its filled states, over all its element's atoms, and its marks are the means around their 10% and 90% points. Its count includes its share of the bonds, so a formally empty shell has one too.", "In our tests against measurement (in arXiv:1505.05245 and arXiv:2007.11150), r²SCAN put the d states of Zn and Cd 1.6 to 3.2 eV too high.", "Energies are from the Fermi level, and states are counted down to −12 eV, or −17 for Sc 3d and Zn 3d. A shell may have gaps between its marks, so its centre is a mean and needn't be a level. Weight in a distant band can pull a mark far out, and the centre too.", "Densities of states are of both spins, and are converged to about 5%, except beside narrow peaks and in dips. Those at the Fermi level are averaged over about 0.1 eV, so beside a steep edge they take in its tail.", "The empty d shell of Ca is projected on for the shares, and not for the counts.", "The d shells of Ca and Sc are wide enough to take in part of the neighbours' states, so their weight in the filled states and at the Fermi level can be too high.", "These states are calculated without spin–orbit coupling, which would split Au 5d."], "caution": "Some of these results are doubtful; see the notes after them.", "values": {"filled_shells": {"Sc 3d": {"electrons_per_atom": 2.0, "centre_eV": -2.79, "lower_mark_eV": -6.4, "upper_mark_eV": -0.2}, "Au 5d": {"electrons_per_atom": 9.7, "centre_eV": -4.9, "lower_mark_eV": -6.2, "upper_mark_eV": -3.8}, "Zn 3d": {"electrons_per_atom": 10.0, "centre_eV": -7.55, "lower_mark_eV": -7.8, "upper_mark_eV": -6.7}}, "states_at_the_fermi_level_per_eV_per_atom": 0.44, "mean_states_per_eV_per_atom_in_ranges_from_the_fermi_level": {"−1.5 to 0 eV": 0.34, "−0.3 to 0 eV": 0.43, "0 to 0.3 eV": 0.43, "0 to 1.5 eV": 0.42}, "shares_at_the_fermi_level_percent": {"Sc 3d": 28, "Ca 3d": 13, "Au 5d": 7, "the rest": 52}, "states_at_the_fermi_level_per_eV_per_atom_of_its_element": {"Ca 3d": 0.46, "Sc 3d": 1.01, "Au 5d": 0.06, "Zn 3d": 0.006}}, "structure": {"cell": {"a": 4.542, "c": 25.531}, "sites": [["Ca", "3a", 0, 0, 0], ["Sc", "3b", 0, 0, 0.5], ["Au", "6c", 0, 0, 0.122], ["Au", "6c", 0, 0, 0.3928], ["Zn", "6c", 0, 0, 0.2418]], "relaxed_in": "r²SCAN", "starting_structure": "a calculated one from the Alexandria database"}, "ground_state": {"method": "r²SCAN", "program": "our DFT code", "energy_above_hull_meV_per_atom": 86, "magnetic_order": "none"}, "notes_on_the_results": {"notes": ["Within 1.5 eV of the Fermi level the density of states, per eV and atom and averaged over about 0.1 eV, is highest (0.52) at the upper end of that range. Within 1.5 eV of the Fermi level it is lowest (0.25) at −1.15 eV.", "The rest of the states lies in shells that aren't named, such as most elements' outer s, or in no orbital, as between the atoms. At the Fermi level it is so large that the named shells are a poor description. Most metals' empty p shells aren't projected on, so their neighbours' counts and shares take in part of that weight."]}, "run_times": {"this_property": ["Our DFT code, r²SCAN single point with density of states, 2 runs (8 atoms, 9×9×9 k-mesh, 17×17×17 k-mesh for the density of states): 25 to 30 s each on 16 vCPUs (AMD EPYC).", "Of these, the runs added for the analysis of the shells (methods run: r²SCAN) used 6.7 vCPU-minutes.", "Of these, the runs added for the analysis of the Fermi level (methods run: r²SCAN) used 8.0 vCPU-minutes.", "A calculation may also rest on runs that weren't added for it."]}}